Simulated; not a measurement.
{"what": "The passage of one Co atom through graphene with a single C vacancy, at 2% biaxial tension.", "series": ["Metals through graphene with a single C vacancy, at 2% biaxial tension (the metal changes)", "Co through graphene with a single C vacancy, under biaxial tension (the strain changes)"], "method": "Plane-wave PAW DFT in our DFT code, with a smooth cutoff about 510 eV, Gaussian smearing of 0.05 eV, a dipole correction and a search for lower electronic states at each minimum and top. Structures, and every value that names no other method, are from r²SCAN+rVV10 on a shifted 2×2 k-mesh, at its own lattice constant. The values of HSE06+rVV10, rev-vdW-DF2, RPBE are single points at those structures, and not their own minima or saddles. HSE06's rVV10 has our DFT code's own fitted damping. RPBE has no dispersion. Each value under energies includes the change that r²SCAN+rVV10 gave on a shifted 4×4 k-mesh. The periodic cell is neutral, with one guest, and the sheet free-standing, with no substrate, metal film or field. Energies are static, with no zero-point or thermal terms, and with collinear spin and no spin–orbit coupling.", "search": "The learned potential PET-MAD-S 1.6 proposed the structures: it dropped the atom on up to ten spots of each face (or of one, where they're alike) and put it at 16 random places in the sheet, all within 2.3 Å of the defect's middle, and relaxed 1 way through, of which 1 had its minima relaxed in DFT. The minima and tops given here were then relaxed in r²SCAN+rVV10, with every atom free and the cell fixed, the tops by a climbing elastic band. The atom was also dropped into the widest channel in r²SCAN+rVV10 itself. The path is the lowest over all those hops, which may be joined through copies by symmetry. Hops that looked far lower than the highest weren't climbed. No path was tried on which the atom stays behind in place of one of the sheet's, so a lower route may exist.", "lab_check": "The barriers are unchecked, as we found no measured one for a metal's passage through a known opening. Against related measurements, mostly on supported sheets or bulk crystals, r²SCAN+rVV10 missed two of our marks. Taking a top under the free atom's energy plus 0.3 eV as passable, it gave 4 of 5 reported outcomes (3 of them inferred with DFT's help), but not the only one that was blocked, Au at bilayer silica. For K on graphene it gave a binding 46% (0.46 eV) stronger, and a height just over 7% lower, than those on graphite, against marks of 25% and 7%. It met our marks on 6 bond lengths in graphene's holes (1.2% off on average; 4 are EXAFS fits of N-doped carbon powders) and on adatoms' sites and magnetism (5 of 6 right, but not Co's site).", "known_errors": "The search can miss a lower path or minimum. A second one, with other random starts and twice the effort, moved 5 of 58 random cases' barriers by over 0.1 eV: one down by 0.4 eV (53%), and four up by 8 to 14%. Another learned potential led DFT to a barrier over 0.1 eV lower in 2 of 27 (by 4 to 5%), and to such a deeper minimum in 1 of 28 (by 7% of its binding). Cells about twice as large moved 10 barriers by 0.05 eV on average (1.5% of their mean, but 45% of the smallest), and their binding energies by up to 7%, though the cases that depend most on the k-mesh weren't among them. In 4 cases VASP, on the same structures, differed by up to 0.02 eV in the barrier (at most 8%) and up to 0.13 eV in the binding energy (29% of that one).", "definitions": "A minimum counts if the guest has pulled none of the sheet's atoms from its place and lies within 3.1 Å of the defect's axis, or else only where no other was found. A landing is the lowest such one that an atom dropped from that side relaxed into, which can lie within the sheet, or at which the proposed paths stopped at over 0.5 Å from the middle on that side, if the way from there has the same top. A barrier is the path's top over that landing, so it leaves out the energy to get away again afterwards. The binding energy is the free atom's and the empty sheet's, less that of the deepest minimum that counts, which needn't lie on the path. A height is over the sheet's middle plane, as that lies about the atom. The solid metal is hcp Co.", "empty_sheet": {"cell": "C71", "unstrained_lattice_constant_A": 2.455, "faces_are_alike": true, "widest_straight_channel_radius_to_the_nuclei_A": 1.55, "buckling_A": 0.01, "cell_moment_muB": {"r²SCAN+rVV10": 2.0, "HSE06+rVV10": 2.0, "rev-vdW-DF2": 2.0, "RPBE": 2.0}, "work_function_of_the_upper_face_eV": 4.54, "about": "This is the lowest form that was found from starts near the plain cut. One whose atoms have hopped to other sites could be lower.", "largest_move_as_the_opening_relaxed_A": 0.15}, "free_atom_moment_muB": {"r²SCAN+rVV10": 3.0, "HSE06+rVV10": 3.0, "rev-vdW-DF2": 3.0, "RPBE": 3.0}, "outcome": "In r²SCAN+rVV10 the opening holds the atom 6.6 eV more tightly than the perfect sheet does, so getting away costs more than passing.", "energies": {"barrier_from_above_eV": {"r²SCAN+rVV10": 2.05, "HSE06+rVV10": 2.3, "rev-vdW-DF2": 1.93, "RPBE": 2.14}, "binding_energy_eV": {"r²SCAN+rVV10": 7.61, "HSE06+rVV10": 6.71, "rev-vdW-DF2": 8.14, "RPBE": 7.23}, "top_over_the_free_atom_eV": {"r²SCAN+rVV10": -5.56, "HSE06+rVV10": -4.41, "rev-vdW-DF2": -6.21, "RPBE": -5.09}, "deepest_minimum_over_the_solid_metal_eV": {"r²SCAN+rVV10": -2.72}, "top_over_the_solid_metal_eV": {"r²SCAN+rVV10": -0.67}, "deepest_minimum_over_an_adatom_on_the_perfect_sheet_eV": {"r²SCAN+rVV10": -6.64, "HSE06+rVV10": -6.28, "rev-vdW-DF2": -7.02, "RPBE": -6.79}, "top_over_an_adatom_on_the_perfect_sheet_eV": {"r²SCAN+rVV10": -4.59, "HSE06+rVV10": -3.97, "rev-vdW-DF2": -5.09, "RPBE": -4.65}}, "agreement": {"barrier_from_above": "The 4 functionals span 0.37 eV (18% of r²SCAN+rVV10's value), and agree on the sign.", "binding_energy": "The 4 functionals span 1.43 eV (19% of r²SCAN+rVV10's value), and agree on the sign.", "top_over_the_free_atom": "The 4 functionals span 1.80 eV (32% of r²SCAN+rVV10's value), and agree on the sign."}, "rates": {"about": "log₁₀ of the passages a second of an atom at the upper landing, by Arrhenius's law with an assumed, and not calculated, attempt frequency of 10¹³ per second. It leaves out getting away on the far side, and the atom's leaving by easier ways.", "at_100_C": {"r²SCAN+rVV10": -14.7, "HSE06+rVV10": -18.1, "rev-vdW-DF2": -13.1, "RPBE": -15.9, "spread_in_decades": 5.0}, "at_400_C": {"r²SCAN+rVV10": -2.3, "HSE06+rVV10": -4.2, "rev-vdW-DF2": -1.4, "RPBE": -3.0, "spread_in_decades": 2.8}}, "landing_from_above": {"height_A": 0.89, "nearest_neighbours_A": {"C": [1.76, 1.76, 1.76]}, "guest_hirshfeld_moment_muB": 0.41, "guest_bader_charge_e": 0.66, "largest_move_of_a_sheet_atom_A": 0.21, "cell_moment_muB": {"r²SCAN+rVV10": 1.0, "HSE06+rVV10": 1.0, "rev-vdW-DF2": 1.0, "RPBE": 1.0}, "work_function_of_the_upper_face_eV": 4.25}, "top_of_the_path": {"height_A": -0.0, "nearest_neighbours_A": {"C": [1.68, 1.69, 1.69]}, "guest_hirshfeld_moment_muB": 0.0, "guest_bader_charge_e": 0.52, "largest_move_of_a_sheet_atom_A": 0.18, "cell_moment_muB": {"r²SCAN+rVV10": 0.0, "HSE06+rVV10": 0.0, "rev-vdW-DF2": 0.0, "RPBE": 0.0}, "work_function_of_the_upper_face_eV": 4.78, "energy_of_bending_the_sheet_alone_eV": 0.49}, "path": {"about": "From above to below, in r²SCAN+rVV10, without the finer mesh. Energies count from the landing from above, and the images' include the smearing's entropy.", "steps": [{"minimum_eV": 0.0, "height_A": 0.89, "nearest_neighbours_A": {"C": [1.76, 1.76, 1.76]}}, {"hop": "climbed", "top_eV": 2.06, "images_height_A": [0.89, 0.72, -0.0, -0.71, -0.89], "images_eV": [0.0, 0.16, 2.06, 0.19, 0.0], "images_cell_moment_muB": [1.0, 1.0, 0.0, 1.0, 1.0]}, {"minimum_eV": 0.0, "height_A": -0.89, "nearest_neighbours_A": {"C": [1.76, 1.76, 1.76]}}], "crosses_this_far_from_the_axis_A": 0.0}, "structures": {"about": "Cartesian positions in Å, from r²SCAN+rVV10, of the guest and of 24 of the sheet's atoms about its way.", "cell": [[15.023, 0.0, 0.0], [-7.512, 13.01, 0.0], [0.0, 0.0, 14.0]], "empty": ["C 1.31 -0.76 0.00", "C -1.23 2.18 0.00", "C 0.05 1.59 0.00", "C -1.24 3.63 0.00", "C 1.23 -2.16 0.00", "C 2.50 -2.89 0.00", "C 2.49 0.01 0.00", "C 3.75 -0.72 0.00", "C 1.28 2.21 0.00", "C 2.52 1.47 0.00", "C 0.01 4.36 0.00", "C 1.27 3.66 0.00", "C 3.75 -2.16 0.00", "C 3.76 2.17 0.00", "C -3.77 -0.74 0.00", "C -3.77 -2.18 0.00", "C -2.53 -2.93 0.00", "C -2.50 -0.02 0.00", "C -1.35 -0.83 0.00", "C -3.74 2.16 0.00", "C -2.49 1.44 0.00", "C 0.00 -4.34 0.00", "C -1.28 -2.21 0.00", "C -0.01 -2.92 0.00"], "landing_from_above": ["Co 0.00 0.00 1.00", "C 1.36 -0.79 0.20", "C -1.27 2.21 0.08", "C 0.00 1.57 0.20", "C -1.26 3.64 0.01", "C 1.28 -2.20 0.08", "C 2.53 -2.91 0.01", "C 2.54 -0.01 0.08", "C 3.79 -0.73 0.01", "C 1.27 2.21 0.08", "C 2.52 1.45 0.06", "C 0.00 4.35 0.00", "C 1.26 3.64 0.01", "C 3.77 -2.18 0.00", "C 3.76 2.17 0.00", "C -3.79 -0.73 0.01", "C -3.77 -2.18 -0.01", "C -2.53 -2.91 0.01", "C -2.54 -0.01 0.08", "C -1.36 -0.79 0.20", "C -3.76 2.17 0.00", "C -2.52 1.45 0.06", "C 0.00 -4.34 0.00", "C -1.28 -2.20 0.08", "C 0.00 -2.91 0.06"], "top_of_the_path": ["Co 0.00 0.00 0.00", "C 1.46 -0.84 0.00", "C -1.29 2.24 0.00", "C 0.00 1.69 0.00", "C -1.27 3.67 0.00", "C 1.30 -2.24 0.00", "C 2.54 -2.94 0.00", "C 2.59 0.00 0.00", "C 3.82 -0.73 0.00", "C 1.29 2.24 0.00", "C 2.53 1.46 0.00", "C 0.00 4.37 0.00", "C 1.27 3.67 0.00", "C 3.79 -2.19 0.00", "C 3.77 2.18 0.00", "C -3.82 -0.73 0.00", "C -3.79 -2.19 0.00", "C -2.54 -2.94 0.00", "C -2.59 -0.01 0.00", "C -1.46 -0.84 0.00", "C -3.77 2.17 0.00", "C -2.53 1.46 0.00", "C 0.00 -4.35 0.00", "C -1.30 -2.24 0.00", "C 0.00 -2.93 0.00"]}, "run_times": ["relaxation with r²SCAN+rVV10 in our DFT code (2 atoms): 4 s on 8 vCPUs (AMD EPYC).", "starting structures, relaxed by the learned potential PET-MAD-S 1.6 (71 atoms): 61 s on 4 vCPUs (AMD EPYC).", "r²SCAN+rVV10 relaxations in our DFT code, with searches for lower electronic states, 17 runs (71 to 72 atoms): 140 to 906 s each on 16 vCPUs (AMD EPYC, Intel Xeon).", "a search for resting places and paths, by the learned potential PET-MAD-S 1.6 (72 atoms): 291 s on 8 vCPUs (AMD EPYC).", "r²SCAN+rVV10 climbing elastic band in our DFT code, with a search for lower electronic states at its top (72 atoms): 1,023 s on 16 vCPUs (AMD EPYC).", "single points in our DFT code, with searches for lower electronic states, by r²SCAN+rVV10, rev-vdW-DF2, RPBE, 4 runs (1 to 72 atoms): 174 to 638 s each on 16 vCPUs (AMD EPYC).", "HSE06+rVV10 single point in our DFT code, started from r²SCAN+rVV10's, with searches for lower electronic states, 4 runs (1 to 72 atoms): 26 to 40 s each on one H200.", "single points in our DFT code, with searches for lower electronic states, by r²SCAN+rVV10 (71 atoms): 138 s on 16 vCPUs (AMD EPYC).", "r²SCAN+rVV10 relaxation of the solid metal in our DFT code (2 atoms): 12 s on 8 vCPUs (AMD EPYC)."]}